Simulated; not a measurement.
{"material": "Fm-3m CaF₂(111) on I4/mmm WSi₂(110)", "what": "A dielectric film's permittivity, and the inverse capacitance of its ideal interface, calculated in r²SCAN+rVV10", "check_against_measurements": "The interface capacitance from this method failed its check against measurements, so it is only an ideal, abrupt interface's and shouldn't be taken for a real device's. On six measured capacitors it did worse than guessing, being about 60 m²/F too low for two of amorphous Al₂O₃, for which sapphire stood in, and from 7 too low to 9 too high for the others. The permittivities were far better than guessing, but also missed the bars that were set beforehand: the static one through a few crystals with soft modes, and the electronic one narrowly.", "cell": {"method": "Both lattices are from r²SCAN+rVV10 in VASP, and the electrode is strained to fit the film. This is the pair's smallest fit, whose faces needn't be those that would grow. The learned potential PET-MAD, with D3's dispersion, relaxed 32 placings and chose the endings and how the two lie. r²SCAN+rVV10 in our DFT code then relaxed the stack to 0.01 eV/Å, within any symmetry that it nearly had, and with the electrode's last 3 Å held where that potential left it. The DFT runs have no spin. It wasn't searched for unstable modes, and nothing tests whether the two would react.", "film": {"bulk_lattice_lengths_A": [5.427, 5.427, 5.427], "atoms": 84, "thickness_between_outer_atoms_A": 20.7, "plane_at_the_interface_before_relaxing": "4 F"}, "electrode": {"bulk_lattice_lengths_A": [3.204, 3.204, 7.795], "atoms": 45, "thickness_between_outer_atoms_A": 9.3, "plane_at_the_interface_before_relaxing": "3 W and 6 Si", "strain_in_the_plane": "−1.5% and −2.2%"}, "shortest_distance_across": "2.25 Å, from the electrode's W to the film's F"}, "definitions": "The permittivity is along the film's normal. For a film of thickness t, 1/C per area is t/(ε ε₀) plus this one interface's inverse capacitance, and a capacitor's other interface adds its own. t counts from where the film would begin if all its atoms had the density of its middle, and each Å by which that plane is moved into the film adds 11.29/ε m²/F. A negative value only means that the film acts thinner than t. The added oxide thickness is the same quantity in Å of SiO₂. The electrode's imperfect screening is included. A small part of that, the Fermi level's rise within its bands, was worked out from its levels outside the program. Here t counts from 1.75 Å above the electrode's highest atom. Our DFT code's own output counts t from the input's dielectric_boundary, midway between the two sides, and lacks that small part, so it prints another value.", "with_relaxed_ions": {"method": "r²SCAN+rVV10, on 4×4 k-points with 0.15 eV of Gaussian smearing. A charged sheet over the film draws in 3×10¹² electrons per cm², and the values come from a straight line through the potential's change in the film. The ions relax in its field, at 0 K, with the film free along its normal and in shear but clamped in its plane. Constant forces cancel those that the first relaxation left.", "program": "Our DFT code (PAW, 500 eV)", "known_error": "The permittivity was a median of 4% from measurements at room temperature, on 39 crystals, but four of the five measured above 30 came out 18 to 110% too high. The inverse capacitance failed its check, and in trials on about 40 stacks a thicker film, a tighter relaxation or an electrode's finer k-mesh moved it by up to 0.8 m²/F, but for one that then fell into another structure.", "warnings": ["Some of these results are doubtful; see the notes after them."], "errors_from_the_lines_bend_and_any_leak_alone": {"permittivity": 0.02, "inverse_capacitance_m2_per_F": 0.06}, "static_permittivity": 6.92, "inverse_interface_capacitance_m2_per_F": -2.7, "added_oxide_thickness_A": -0.9, "notes_on_the_results": {"warnings": ["Relaxing the ions changes the inverse capacitance by 5 m²/F. So large a step can come from a soft shift of the whole film, which depends on this cell's own bonding."]}}, "with_frozen_ions": {"method": "r²SCAN+rVV10, on 4×4 k-points with 0.15 eV of Gaussian smearing. A charged sheet over the film draws in 3×10¹² electrons per cm², and the values come from a straight line through the potential's change in the film. The ions are frozen.", "program": "Our DFT code (PAW, 500 eV)", "known_error": "The permittivity was 5% too high on average, against 36 measured crystals. This inverse capacitance wasn't compared with measurements. A k-mesh twice as fine moved it by up to 0.3 m²/F on ten electrodes. VASP repeated it within 0.5 on five of the six stacks that had a value in both codes.", "errors_from_the_lines_bend_and_any_leak_alone": {"permittivity": 0.0006, "inverse_capacitance_m2_per_F": 0.02}, "electronic_permittivity": 2.21, "inverse_interface_capacitance_m2_per_F": 2.5, "added_oxide_thickness_A": 0.9}, "bulk_crystal": {"method": "The dielectric response of the film's bulk crystal in r²SCAN+rVV10, along the film's normal, at 0 K and in a fixed cell", "program": "our DFT code", "known_error": "Against measurements, the electronic value was 5% too high on average (41 crystals). The static one was a median of 5% off (43), but up to 60% too high where a mode is soft, and over three times too high in rutile.", "pressure_at_this_lattice_GPa": -0.5, "static_permittivity": 7.05, "electronic_permittivity": 2.2}, "structure": {"about": "As relaxed above. The first 84 atoms are the film's.", "cell_in_the_plane_A": [[7.675, 0.0], [-3.837, 6.647]], "symbols": "F Ca F F Ca F F Ca F F Ca F F Ca F F Ca F F Ca F F Ca F F Ca F F Ca F F Ca F F Ca F F Ca F F Ca F F Ca F F Ca F F Ca F F Ca F F Ca F F Ca F F Ca F F Ca F F Ca F F Ca F F Ca F F Ca F F Ca F F Ca F W Si Si W Si Si W Si Si W Si Si W Si Si W Si Si W Si Si W Si Si W Si Si W Si Si W Si Si W Si Si W Si Si W Si Si W Si Si", "positions_A": "-0.08 2.25 38.09; -3.92 6.68 37.30; 1.84 1.14 36.51; -3.92 6.68 34.97; 1.84 1.14 34.18; -0.08 2.25 33.40; 1.84 1.14 31.84; -0.08 2.25 31.06; -0.08 0.04 30.28; -0.08 2.25 28.72; -0.08 0.04 27.94; 1.84 1.14 27.16; -0.08 0.03 25.60; 1.84 1.14 24.82; -0.07 2.25 24.05; 1.85 1.14 22.46; -0.08 2.25 21.72; 3.75 6.66 20.94; -0.03 2.22 19.48; 7.57 0.05 18.57; 1.16 1.54 17.36; -2.00 5.57 38.09; -2.00 3.36 37.30; -0.08 4.47 36.51; -2.00 3.36 34.97; -0.08 4.47 34.18; -2.00 5.57 33.40; -0.08 4.47 31.84; -2.00 5.57 31.06; -2.00 3.36 30.28; -2.00 5.58 28.72; -2.00 3.36 27.94; -0.08 4.47 27.16; -2.00 3.36 25.59; -0.08 4.47 24.82; -2.00 5.58 24.03; -0.10 4.46 22.47; -2.00 5.59 21.67; 5.62 3.39 20.85; -2.00 5.77 19.29; -1.96 3.34 18.57; -0.10 4.44 18.02; 3.76 2.25 38.09; -0.08 6.68 37.30; 5.68 1.14 36.51; -0.08 6.68 34.97; 5.68 1.14 34.18; 3.76 2.25 33.40; 5.68 1.14 31.84; 3.76 2.25 31.06; 3.76 0.04 30.28; 3.76 2.25 28.72; 3.76 0.04 27.94; 5.68 1.15 27.16; 3.76 0.03 25.60; 5.67 1.15 24.82; 3.75 2.24 24.03; 5.67 1.17 22.47; 3.74 2.24 21.67; -0.03 6.65 20.90; 3.59 2.16 19.29; 0.03 6.62 18.57; 5.69 1.17 18.02; 1.84 5.57 38.09; 1.84 3.36 37.30; 3.76 4.47 36.51; 1.84 3.36 34.97; 3.76 4.47 34.18; 1.84 5.57 33.40; 3.76 4.47 31.84; 1.84 5.57 31.06; 1.84 3.36 30.28; 1.84 5.57 28.72; 1.84 3.36 27.94; 3.76 4.47 27.16; 1.84 3.36 25.60; 3.76 4.46 24.81; 1.84 5.58 24.04; 3.78 4.46 22.49; 1.85 5.57 21.71; 1.85 3.38 20.94; 1.93 5.52 19.35; 1.81 3.38 18.57; 3.92 4.37 17.67; 4.59 3.99 6.18; 3.29 1.75 6.00; -1.80 6.23 6.00; 2.66 0.67 8.40; -2.45 5.10 8.33; 3.94 2.88 8.33; 4.58 3.99 10.64; 3.31 1.78 10.64; -1.82 6.20 10.64; 2.65 0.67 12.90; -2.46 5.09 12.94; 3.95 2.89 12.94; 0.75 6.20 15.05; 3.34 1.73 15.21; -1.76 6.19 15.21; 0.75 1.77 6.18; 3.29 6.18 6.00; 2.04 4.01 6.00; 2.66 5.10 8.40; 1.39 2.89 8.33; 0.10 0.66 8.33; 0.75 1.78 10.64; 3.31 6.21 10.63; 2.02 3.98 10.63; 2.67 5.09 12.88; 1.38 2.88 12.94; 0.11 0.68 12.94; 4.57 4.00 15.15; 3.26 6.21 15.16; 2.00 4.03 15.16; 0.75 6.20 6.18; -0.54 3.97 6.00; 5.88 1.79 6.00; -1.17 2.88 8.40; 5.22 0.67 8.33; 0.10 5.09 8.33; 0.75 6.21 10.64; -0.53 3.99 10.64; 5.86 1.77 10.64; -1.17 2.88 12.92; 5.22 0.66 12.92; 0.11 5.10 12.92; 0.76 1.76 15.16; -0.55 3.96 15.27; 5.87 1.80 15.27"}, "run_times": ["structure search with the learned potential PET-MAD and D3 (129 atoms): 288 s on 16 vCPUs (AMD EPYC).", "r²SCAN+rVV10 relaxation of the stack in our DFT code (129 atoms): 319 s on 16 vCPUs (AMD EPYC).", "r²SCAN+rVV10 gating of the stack with frozen ions in our DFT code (129 atoms): 523 s on 16 vCPUs (AMD EPYC).", "r²SCAN+rVV10 gating of the stack with relaxed ions in our DFT code (129 atoms): 940 s on 32 vCPUs (AMD EPYC).", "r²SCAN+rVV10 dielectric response of the bulk crystal in our DFT code (3 atoms): 15 s on 16 vCPUs (AMD EPYC)."]}